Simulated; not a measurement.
{"title": "The residual resistivity of amorphous Ru48W12C40", "composition, at.%": {"Ru": 47.9, "W": 12.1, "C": 40.0}, "series": ["The residual resistivity of amorphous Ru–W–C with Ru:W about 4:1", "The residual resistivity of amorphous Ru–W–C with about 40 at.% C"], "method": "The Kubo–Greenwood formula, summed by our own script on the levels and velocities of plane-wave PAW DFT in VASP 6.6.1, in r²SCAN, PBEsol and LDA, all on structures that PBEsol relaxed at 520 eV on 2×2×2 k-points. Each method has one self-consistent run on each cell, on 8 other inequivalent k-points, at 400 eV, with a Gaussian smearing of 0.1 eV and the PBE PAW datasets C, Ru and W. The runs have no spin, and no moments were tried. A periodic cell conducts perfectly by itself, so each one's conductivity, as a mean over directions, was summed with an added scattering rate η of 0.1 to 0.5 eV (a Lorentzian's half width), and fitted to 1/(ρ + aη) + cη. The result is the cells' mean ρ, and the extrapolation is our own. The atoms are at rest, so it leaves out phonons, as well as grain boundaries, surfaces, spin–orbit coupling and localisation beyond the cell.", "structures found by": "Three glasses of 140 atoms in a cube were quenched on the learned potential PET-MAD-XS, which has no spin, with every mass set to 40 u. Each random packing was held at 4200 K for 4 ps, cooled to 1260 K at a fixed volume, in 20 ps, and then further at zero pressure. The learned potential PET-MAD relaxed its atoms, and PBEsol then relaxed those and its volume. That is a far faster quench than any real one, and a deposited film may be less dense, differently ordered, partly crystalline or of several phases.", "our tests": "We haven't tested the size of the glass's cell, or the speed of its quench.", "lab check": "This method missed its lab check on glasses. r²SCAN (or PBEsol, for one with moments) was off by a factor of 1.5 on average, where our limit for passing is 1.35, against the measured resistivities of 14 amorphous alloys of transition metals with Si, Al or N. It was too low for 12 of them, and sevenfold too low for the richest in Si. It also put two of Ti with Si in the wrong order, among three pairs that differ only in composition. All were of two elements, only one had N, and none had Cu, Ru, Rh, Ir, B, C, O or two transition metals.", "results": {"r²SCAN": {"the residual resistivity, in µΩ·cm": 168, "the same from each cell alone, µΩ·cm": [170, 170, 163], "the same from η of 0.2 to 0.6 eV, µΩ·cm": 166, "states at the Fermi level, per eV and atom": 0.54}, "PBEsol": {"the residual resistivity, in µΩ·cm": 162, "the same from each cell alone, µΩ·cm": [164, 162, 159], "the same from η of 0.2 to 0.6 eV, µΩ·cm": 160, "states at the Fermi level, per eV and atom": 0.58}, "LDA": {"the residual resistivity, in µΩ·cm": 161, "the same from each cell alone, µΩ·cm": [164, 161, 158], "the same from η of 0.2 to 0.6 eV, µΩ·cm": 159, "states at the Fermi level, per eV and atom": 0.58}}, "the methods' range, as % of their mean": 4, "each element's rough share of the states at the Fermi level within the atoms' spheres, in r²SCAN, %": {"Ru": 80, "W": 14, "C": 6}, "the relaxed cells, in PBEsol": {"density, g/cm³": 11.2, "shortest and typical distance from an atom of the first element to the nearest of the second, Å": {"W–W": [2.73, 2.96], "W–C": [1.96, 2.07], "W–Ru": [2.51, 2.64], "C–C": [1.4, 2.76], "C–Ru": [1.9, 2.01], "Ru–Ru": [2.48, 2.64]}}, "the first cell": {"vectors, Å": [[11.619, 0.0, 0.0], [0.0, 11.619, 0.0], [0.0, 0.0, 11.619]], "atoms, Å": [["C", 9.54, 0.64, 3.01], ["C", 11.31, 11.29, 5.55], ["C", 0.61, 1.88, 3.97], ["C", 4.75, 9.61, 6.06], ["C", 3.8, 9.28, 1.32], ["C", 1.17, 9.61, 7.62], ["C", 2.92, 4.5, 10.42], ["C", 1.52, 10.54, 11.07], ["C", 5.23, 7.61, 10.73], ["C", 5.08, 5.8, 6.66], ["C", 8.99, 1.79, 6.17], ["C", 0.58, 2.74, 0.83], ["C", 0.6, 10.07, 0.46], ["C", 0.83, 4.13, 1.34], ["C", 3.61, 1.61, 9.28], ["C", 6.17, 0.9, 7.95], ["C", 10.44, 3.68, 3.15], ["C", 5.38, 7.3, 3.66], ["C", 1.67, 2.56, 6.87], ["C", 3.96, 2.97, 3.31], ["C", 5.02, 6.43, 7.94], ["C", 4.67, 4.05, 3.95], ["C", 4.23, 3.25, 7.28], ["C", 11.06, 3.89, 6.06], ["C", 2.07, 8.61, 8.17], ["C", 7.13, 1.93, 3.59], ["C", 1.43, 4.1, 10.29], ["C", 0.02, 7.31, 9.41], ["C", 0.16, 8.35, 5.45], ["C", 2.17, 10.95, 3.34], ["C", 2.93, 0.18, 6.37], ["C", 4.2, 10.17, 9.55], ["C", 7.43, 9.7, 8.54], ["C", 1.0, 7.56, 10.45], ["C", 3.61, 5.44, 1.22], ["C", 11.58, 10.88, 1.45], ["C", 8.67, 0.65, 9.65], ["C", 9.36, 2.61, 0.22], ["C", 9.84, 6.95, 3.52], ["C", 6.34, 11.33, 0.08], ["C", 8.43, 6.64, 9.24], ["C", 7.1, 4.5, 7.56], ["C", 3.49, 1.42, 0.83], ["C", 6.69, 4.54, 1.57], ["C", 9.67, 5.73, 0.83], ["C", 8.14, 4.92, 4.47], ["C", 1.03, 7.39, 2.72], ["C", 2.04, 5.02, 4.51], ["C", 9.36, 9.72, 0.25], ["C", 6.66, 4.17, 8.86], ["C", 5.63, 2.94, 11.16], ["C", 7.71, 7.7, 5.61], ["C", 7.21, 9.86, 2.86], ["C", 7.71, 10.98, 5.75], ["C", 2.16, 5.78, 8.09], ["C", 0.1, 1.25, 8.76], ["Ru", 4.95, 9.84, 11.44], ["Ru", 3.24, 7.3, 7.16], ["Ru", 5.2, 5.67, 2.56], ["Ru", 1.71, 5.57, 0.06], ["Ru", 5.23, 4.84, 0.1], ["Ru", 10.33, 5.44, 7.11], ["Ru", 3.9, 5.66, 4.94], ["Ru", 9.88, 7.63, 5.65], ["Ru", 8.21, 9.33, 6.66], ["Ru", 5.81, 7.97, 6.71], ["Ru", 4.05, 8.28, 4.73], ["Ru", 1.76, 7.28, 4.84], ["Ru", 10.45, 0.77, 7.26], ["Ru", 10.48, 2.44, 4.84], ["Ru", 5.62, 1.34, 0.84], ["Ru", 0.21, 0.03, 3.34], ["Ru", 9.33, 10.51, 8.91], ["Ru", 3.7, 6.19, 9.64], ["Ru", 5.43, 8.87, 2.46], ["Ru", 2.25, 0.97, 8.09], ["Ru", 8.78, 4.55, 9.04], ["Ru", 1.19, 5.0, 6.31], ["Ru", 6.09, 10.72, 7.2], ["Ru", 0.97, 2.13, 10.37], ["Ru", 7.1, 1.22, 5.48], ["Ru", 2.81, 3.38, 1.62], ["Ru", 3.73, 11.29, 1.89], ["Ru", 4.62, 1.34, 6.59], ["Ru", 5.69, 8.84, 9.13], ["Ru", 5.44, 2.41, 8.95], ["Ru", 2.34, 5.92, 2.68], ["Ru", 6.57, 6.21, 4.85], ["Ru", 0.01, 3.16, 7.85], ["Ru", 6.83, 11.44, 9.7], ["Ru", 1.17, 0.99, 5.66], ["Ru", 8.0, 5.02, 0.02], ["Ru", 0.86, 8.07, 0.77], ["Ru", 9.99, 6.46, 10.52], ["Ru", 0.85, 3.8, 3.45], ["Ru", 1.31, 10.0, 5.14], ["Ru", 9.62, 7.84, 1.17], ["Ru", 10.15, 5.09, 4.49], ["Ru", 3.72, 2.75, 10.91], ["Ru", 7.59, 0.27, 2.71], ["Ru", 10.65, 11.44, 11.32], ["Ru", 9.73, 10.37, 2.21], ["Ru", 6.33, 10.03, 4.69], ["Ru", 5.17, 1.33, 3.55], ["Ru", 8.25, 3.75, 6.11], ["Ru", 9.83, 7.82, 8.29], ["Ru", 10.39, 2.14, 1.96], ["Ru", 0.35, 5.33, 9.17], ["Ru", 7.97, 6.3, 7.16], ["Ru", 10.04, 2.08, 9.8], ["Ru", 7.79, 2.77, 1.52], ["Ru", 7.45, 9.9, 0.88], ["Ru", 9.46, 11.53, 4.86], ["Ru", 8.01, 1.69, 8.0], ["Ru", 2.95, 3.22, 5.47], ["Ru", 6.68, 7.29, 0.55], ["Ru", 2.5, 1.49, 3.43], ["Ru", 3.8, 7.36, 0.5], ["Ru", 6.73, 3.81, 3.62], ["Ru", 2.51, 8.96, 10.15], ["Ru", 8.37, 0.7, 0.11], ["Ru", 8.18, 8.26, 3.63], ["Ru", 0.67, 10.93, 9.23], ["W", 0.56, 7.31, 7.29], ["W", 10.74, 9.01, 10.49], ["W", 7.52, 2.82, 10.46], ["W", 3.85, 11.05, 4.7], ["W", 6.43, 6.16, 9.65], ["W", 11.21, 5.86, 2.16], ["W", 2.59, 3.7, 8.46], ["W", 10.86, 9.8, 6.93], ["W", 2.48, 8.96, 2.85], ["W", 5.61, 3.89, 6.03], ["W", 8.24, 5.82, 2.56], ["W", 1.42, 0.89, 1.04], ["W", 10.81, 4.11, 11.42], ["W", 3.18, 0.06, 10.67], ["W", 11.12, 8.55, 3.43], ["W", 3.41, 10.12, 7.64], ["W", 8.07, 8.47, 10.34]]}, "notes_on_the_results": {"doubts": ["Up to 17 of a cell's light atoms ended within 1.6 Å of another, and so are bonded to each other."]}, "run_times": ["melting and quenching, on the learned potential PET-MAD-XS, 3 runs (140 atoms): 810 s each on 4 vCPUs (Intel Xeon).", "relaxations with the learned potential PET-MAD, and not DFT, 3 runs (140 atoms): 37 to 56 s each on 4 vCPUs (AMD EPYC, Intel Xeon).", "PBEsol relaxation, in VASP, 8 runs (140 atoms): 951 to 3,227 s each on 32 vCPUs (AMD EPYC, Intel Xeon).", "r²SCAN single point with optical matrix elements, in VASP, 3 runs (140 atoms): 810 to 1,107 s each on 32 vCPUs (AMD EPYC, Intel Xeon).", "PBEsol single point with optical matrix elements, in VASP, 3 runs (140 atoms): 599 to 2,222 s each on 32 vCPUs (AMD EPYC).", "LDA single point with optical matrix elements, in VASP, 3 runs (140 atoms): 504 to 869 s each on 32 vCPUs (AMD EPYC)."]}